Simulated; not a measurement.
{"material": "amorphous Ga₂₉As₂₁Ge₁₁Se₃₉", "family": "infrared chalcogenide glasses", "design": {"base": "Se", "second": "As", "second_percent": 21, "third": "Ge", "third_percent": 11, "fourth": "Ga", "fourth_percent": 29}, "nominal_atomic_percent": {"As": 21.0, "Ga": 29.0, "Ge": 11.0, "Se": 39.0}, "method": "One cell of this glass, which learned potentials quenched from the melt and DFT then relaxed. One cell's values scatter about the glass's. The melts were cooled under a load, which was chosen to bring six trial glasses near their measured densities. So fast a quench leaves more disorder than a real glass has, and the composition may really crystallise or unmix. VASP then calculated the cells in r²SCAN+rVV10 at one k-point, without spin. A cell counts as relaxed if no force is over 0.15 eV/Å. A learned potential proposes how the ions follow a strain or a field, and directions in which it slides are pinned. That can leave one cell's modulus a fifth too high. The moduli are Voigt's averages, an upper bound. Neighbours are counted within 0.4 Å of the sum of their covalent radii but not across four-membered rings, and their means are over the atoms. The mean bond length averages each kind of bond's median. The formation energy is from the elements' crystals and molecules, whose runs had their own cutoff and k-meshes, with no correction. The electrons' responses are plain r²SCAN's. The spectrum is of independent electrons on a finer mesh, with the empty bands raised by HSE06's shift. Tauc's line is fitted where α is 100,000 to 400,000 per cm. The index is at 1550 nm, from that spectrum alone. The index leaves out the defects' absorption, below the Tauc gap or under 0.25 eV in r²SCAN. A nearly gapless cell's index can be a fifth from the others'.", "check_against_measurements": {"summary": "Against measurements on chalcogenide films and glasses, this method's mean error, and its root-mean-square error in a change, were: density 3% low and 4% (32 cases, and 1 with no value); Young's modulus 14% low and 20% (32 cases); index 7% high and 11% (18 cases); dielectric constant κ 4% high and 24% (8 cases, and 2 with no value); Tauc gap 22% low and 29% (27 cases). Over amorphous materials of all sorts, they were 1% high and 2% for 50 bond lengths, and 1% high and 13% for 53 coordination numbers. Between like materials the Tauc gap did no better than predicting no change. There were too few cases to judge dielectric constant κ. No formation energy or thermal conductivity was compared.", "properties": {"density": {"bar": "met", "least_change_taken_as_resolved": "10%"}, "Young's modulus": {"bar": "missed, with an error in a change of 20%, against a bar of 13% and 44% for predicting no change", "least_change_taken_as_resolved": "22%"}, "refractive index": {"bar": "missed, with an error in a change of 11%, against a bar of 3.5% and 22% for predicting no change", "least_change_taken_as_resolved": "13%"}, "mean bond length": {"bar": "missed, with an error in a change of 2.7% among films, against a bar of 2% and 22% for predicting no change", "least_change_taken_as_resolved": "4%"}, "mean coordination number": {"bar": "missed, with an error in a change of 13% (15% among films), against a bar of 10% and 69% for predicting no change", "least_change_taken_as_resolved": "17%"}}, "failed": {"Tauc gap, between like materials": "an error in a change of 29%, against a bar of 9% and 24% for predicting no change"}}, "atoms_in_the_cell": {"As": 21, "Ga": 29, "Ge": 11, "Se": 39}, "density_g_per_cm3": 4.729, "youngs_modulus_gpa": 39.564, "mean_coordination": 3.32, "mean_bond_length_angstrom": 2.465, "formation_energy_ev_per_atom": -0.341, "static_dielectric_constant": 12.572, "refractive_index": 2.952, "tauc_gap_ev": 1.459, "bulk_modulus_gpa": 27.171, "shear_modulus_gpa": 15.734, "electronic_dielectric_constant": 8.308, "hse06_gap_between_levels_at_gamma_ev": 1.656, "failures": [], "structure_from_the_learned_potential": {"cubic_cell_side_angstrom": 13.752, "positions_angstrom": {"As": [[4.393, 10.294, 11.197], [8.112, 9.944, 12.539], [5.121, 4.421, 1.933], [2.324, 10.415, 4.033], [12.505, 10.192, 12.709], [5.413, 3.383, 7.339], [8.227, 0.262, 13.524], [11.271, 9.846, 10.601], [8.264, 3.54, 0.571], [7.997, 1.473, 1.868], [0.02, 3.769, 11.941], [4.823, 3.981, 4.336], [13.351, 13.462, 11.394], [6.112, 5.694, 7.228], [7.281, 6.698, 0.115], [11.508, 11.829, 0.538], [12.307, 0.325, 13.494], [5.943, 10.937, 12.959], [7.398, 5.238, 2.119], [0.842, 9.95, 2.133], [2.721, 0.243, 4.225]], "Ga": [[10.247, 0.966, 12.294], [6.203, 2.24, 9.413], [2.968, 3.383, 7.553], [9.706, 6.502, 0.139], [9.247, 11.213, 6.862], [3.58, 12.142, 2.835], [2.478, 4.345, 3.839], [0.703, 11.309, 11.71], [0.895, 6.602, 6.581], [5.58, 2.007, 1.642], [13.373, 8.766, 9.804], [0.726, 5.572, 10.404], [0.395, 7.646, 2.841], [7.467, 8.439, 5.716], [8.366, 5.193, 6.255], [7.237, 2.107, 6.273], [6.827, 9.925, 2.84], [1.361, 4.569, 0.211], [12.04, 12.35, 4.749], [3.45, 8.309, 4.497], [11.492, 4.375, 12.396], [3.945, 4.085, 11.474], [9.398, 11.88, 13.101], [11.105, 8.49, 5.309], [10.17, 2.917, 8.873], [12.816, 7.74, 13.003], [3.771, 13.587, 6.373], [12.021, 13.469, 7.846], [7.309, 5.563, 9.317]], "Ge": [[4.688, 1.587, 3.839], [6.118, 13.313, 12.434], [3.55, 12.337, 9.795], [7.942, 8.748, 8.178], [2.73, 10.874, 12.863], [0.575, 1.832, 10.261], [4.366, 0.834, 13.6], [8.092, 8.87, 0.993], [0.344, 1.165, 4.803], [1.733, 10.41, 6.695], [11.762, 12.204, 9.936]], "Se": [[2.58, 6.639, 2.993], [9.678, 5.2, 8.38], [9.79, 3.1, 11.278], [0.094, 12.816, 6.366], [10.581, 9.259, 7.531], [1.022, 7.72, 11.541], [5.777, 7.93, 4.004], [4.015, 11.38, 7.363], [10.398, 8.341, 1.467], [9.183, 7.028, 4.739], [3.169, 1.812, 11.761], [1.462, 3.057, 2.074], [7.615, 7.718, 10.252], [13.316, 6.219, 1.04], [10.582, 4.291, 0.965], [2.711, 12.925, 0.568], [6.422, 3.981, 11.103], [5.896, 12.071, 2.414], [9.609, 12.97, 10.768], [12.641, 0.175, 3.117], [0.925, 10.728, 9.357], [3.334, 5.645, 13.124], [13.167, 6.597, 8.53], [2.694, 9.153, 0.738], [1.263, 4.247, 6.037], [11.592, 10.253, 3.798], [7.673, 10.722, 5.102], [10.976, 6.684, 11.762], [7.735, 11.024, 8.706], [2.631, 1.102, 8.072], [2.886, 7.904, 6.833], [2.91, 4.995, 9.433], [12.364, 2.1, 8.295], [12.939, 6.875, 4.835], [8.662, 3.284, 4.86], [6.078, 0.218, 5.393], [10.225, 13.276, 6.18], [5.885, 13.603, 10.039], [8.344, 1.419, 8.361]]}}, "structure_relaxed_by_dft": {"cubic_cell_side_angstrom": 13.794, "positions_angstrom": {"As": [[4.414, 10.339, 11.221], [8.161, 9.983, 12.565], [5.161, 4.448, 1.922], [2.356, 10.457, 4.035], [12.536, 10.222, 12.709], [5.414, 3.368, 7.356], [8.267, 0.261, 13.621], [11.282, 9.885, 10.621], [8.293, 3.537, 0.624], [8.055, 1.483, 1.94], [0.016, 3.788, 11.966], [4.829, 4.007, 4.35], [13.387, 13.501, 11.383], [6.138, 5.663, 7.242], [7.301, 6.704, 0.139], [11.6, 11.853, 0.54], [12.379, 0.326, 13.498], [5.956, 10.954, 13.013], [7.459, 5.256, 2.172], [0.848, 9.974, 2.152], [2.722, 0.241, 4.205]], "Ga": [[10.268, 0.966, 12.348], [6.179, 2.229, 9.46], [2.962, 3.397, 7.571], [9.747, 6.543, 0.142], [9.288, 11.252, 6.888], [3.607, 12.179, 2.81], [2.487, 4.348, 3.836], [0.714, 11.338, 11.719], [0.93, 6.632, 6.621], [5.632, 2.021, 1.676], [13.379, 8.784, 9.813], [0.74, 5.602, 10.426], [0.43, 7.668, 2.854], [7.529, 8.456, 5.708], [8.412, 5.185, 6.28], [7.262, 2.091, 6.313], [6.856, 9.958, 2.847], [1.353, 4.595, 0.197], [12.097, 12.392, 4.777], [3.483, 8.341, 4.52], [11.525, 4.399, 12.417], [3.926, 4.087, 11.53], [9.44, 11.903, 13.195], [11.157, 8.512, 5.33], [10.181, 2.917, 8.912], [12.894, 7.76, 13.009], [3.722, 13.607, 6.388], [12.035, 13.533, 7.85], [7.296, 5.555, 9.362]], "Ge": [[4.716, 1.603, 3.865], [6.155, 13.336, 12.506], [3.574, 12.415, 9.866], [7.953, 8.762, 8.192], [2.745, 10.908, 12.9], [0.555, 1.857, 10.252], [4.408, 0.848, 13.656], [8.117, 8.892, 0.992], [0.321, 1.209, 4.765], [1.747, 10.414, 6.754], [11.767, 12.249, 9.939]], "Se": [[2.615, 6.657, 3.001], [9.682, 5.21, 8.435], [9.811, 3.106, 11.314], [0.103, 12.917, 6.397], [10.585, 9.272, 7.549], [1.047, 7.762, 11.523], [5.817, 7.937, 4.005], [4.011, 11.418, 7.409], [10.434, 8.385, 1.482], [9.254, 7.021, 4.753], [3.158, 1.815, 11.829], [1.432, 3.08, 2.064], [7.565, 7.74, 10.262], [13.359, 6.261, 1.037], [10.629, 4.299, 0.944], [2.712, 12.982, 0.568], [6.411, 3.975, 11.159], [5.931, 12.122, 2.426], [9.627, 12.999, 10.832], [12.635, 0.178, 3.118], [0.86, 10.764, 9.333], [3.303, 5.689, 13.148], [13.202, 6.607, 8.545], [2.694, 9.164, 0.709], [1.253, 4.276, 6.049], [11.677, 10.28, 3.832], [7.749, 10.745, 5.086], [11.019, 6.718, 11.788], [7.748, 11.043, 8.715], [2.619, 1.118, 8.11], [2.922, 7.96, 6.881], [2.926, 5.012, 9.452], [12.386, 2.13, 8.319], [13.019, 6.933, 4.872], [8.73, 3.253, 4.916], [6.057, 0.213, 5.442], [10.237, 13.325, 6.182], [5.883, 13.626, 10.078], [8.343, 1.421, 8.418]]}}, "run_times": ["melt and quench on a learned NEP in LAMMPS, and an anneal on PET-MAD-S 1.6, 6 runs (100 atoms): 1,406 to 1,569 s each on 4 vCPUs (AMD EPYC).", "r²SCAN+rVV10 relaxation in VASP, 6 runs (100 atoms): 312 to 885 s each on 16 vCPUs (AMD EPYC, Intel Xeon).", "r²SCAN response to a field in VASP, 4 runs (100 atoms): 1,183 to 2,768 s each on 16 vCPUs (AMD EPYC).", "r²SCAN+rVV10 force constants in VASP, 4 runs (100 atoms): 508 to 693 s each on 16 vCPUs (AMD EPYC).", "r²SCAN+rVV10 elastic constants in VASP, 6 runs (100 atoms): 661 to 2,045 s each on 16 vCPUs (AMD EPYC, Intel Xeon).", "HSE06 levels in VASP, 4 runs (100 atoms): 117 to 323 s each on 16 vCPUs (AMD EPYC, Intel Xeon).", "r²SCAN optical spectrum in VASP, 4 runs (100 atoms): 354 to 814 s each on 16 vCPUs (AMD EPYC, Intel Xeon)."]}